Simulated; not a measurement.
{"formula": "Y6SbP2Se3", "space_group": "C2/m", "property": "optical response and colour of a metal", "method": {"name": "r²SCAN", "program": "dft", "known_error": "In our tests on 21 metals, its reflectance near 633 nm missed the measured one by 4 percentage points in the median, but by 19 to 28 in copper, TiN and AuAl₂, and in an earlier test by 38 in VN."}, "notes": ["The spectrum is that of independent particles, without local fields or spin–orbit coupling. The free electrons' damping isn't calculated, but taken as 0.1 eV. The transitions between bands are smeared by 0.1 eV, and their lifetimes, which would smooth peaks and dips, are left out.", "A reflectance is a flat surface's at normal incidence, and the colour is that of its mirror reflection in daylight. They and ε are means over polarisations. The film is free-standing and has that mean ε, and the sunlight is AM1.5G. The sphere is far smaller than the wavelength, and a value for a range is a mean over photon energy. The dip is the lowest clear local minimum from 390 to 750 nm, and its place is only rough.", "The lowest plasmon is taken as the first energy at which ε₁ rises through zero with an ε₂ under 2, or under 5 if that zero is sharp. The strongest peak of energy loss can lie far higher."], "values": {"unscreened_plasma_energy_of_free_electrons_eV": 3.31, "least_unscreened_plasma_energy_over_polarisations_eV": 2.68, "polarisation_of_plasmon_and_onset": "in the direction in which the crystal conducts best", "lowest_plasmon_eV": 1.65, "interband_onset_eV": null, "width_of_clear_window_above_plasmon_eV": 0.0, "reflectance_percent": {"450 nm": 27, "550 nm": 21, "633 nm": 16, "650 nm": 15}, "permittivity_at_633_nm": {"ε1": 3.5, "ε2": 2.9}, "dip_in_reflectance": {"wavelength_nm": 670, "reflectance_percent": 15}, "interband_ε2": {"0.5 eV": 49, "0.75 eV": 18, "1 eV": 10, "1.25 eV": 4.2, "1.5 eV": 2.9, "2 eV": 2.8, "3 eV": 6.4, "5 eV": 8.1}, "colour_CIELAB": {"L*": 52, "a*": -2, "b*": -11, "C*": 11}, "sunlight_absorbed_by_an_opaque_piece_percent": 58, "daylight_through_a_10_nm_film_percent": 67, "width_of_hyperbolic_range_eV": 0.0, "absorption_of_a_small_sphere_in_water_um2_per_um3": {"400 to 700 nm": 11, "700 to 1350 nm": 21}, "mean_interband_ε2_from_800_to_2500_nm": 15}, "structure": {"cell": {"a": 17.971, "b": 4.092, "c": 8.28, "beta": 103.37}, "sites": [["Y", "4i", 0.1719, 0, 0.1085], ["Y", "4i", 0.1734, 0, 0.5728], ["Y", "4i", 0.4912, 0, 0.7366], ["Sb", "2a", 0, 0, 0], ["P", "4i", 0.3321, 0, 0.663], ["Se", "2c", 0, 0, 0.5], ["Se", "4i", 0.3363, 0, 0.1659]], "relaxed_in": "r²SCAN", "starting_structure": "a calculated one from the Alexandria database"}, "ground_state": {"method": "r²SCAN", "program": "dft", "energy_above_hull_meV_per_atom": 25, "magnetic_order": "none"}, "notes_on_the_results": {"notes": ["The free electrons' plasma energy is 3.31 eV (3.9 along b, 3.3 nearly perpendicular to the bc plane and 2.7 at 6° from c). The plasmon is given for light polarised in the direction in which the crystal conducts best. With the transitions between bands, the lowest plasmon lies at 1.65 eV, where that polarisation's ε₁ rises through zero and ε₂, with the free electrons' part, is 2.1. With such a loss a zero counts only if its width is under a fifth of its energy, and this one's width is 0.32 eV.", "Up to 8 eV, the mean ε₂ of the transitions between bands has a local peak of 8.6 at 5.3 eV. For light polarised in the direction in which the crystal conducts best, the ε₂ of the transitions between bands is already over 1 at 0.3 eV, the lowest energy that is looked at, so no onset is given. It is over 1 at the plasmon, so no clear window, in which it would stay under 1, opens there.", "At 633 nm, depending on the polarisation, the reflectance runs from 14 to 18%, a contrast of 4 points.", "Between 0.5 and 5 eV, a small sphere of it in water absorbs with its most prominent peak at 1.46 eV, where its cross-section for each volume is 50 μm² per μm³ and ε is −3.2 + 2.1i for the polarisation that absorbs most. The sphere's plasmon needs ε₁ near −3.5 and a small ε₂.", "From 6.14 eV to 7.07 eV, ε₁ is negative for one polarisation and positive for another, and that is the widest of several such stretches. But to count as hyperbolic it has to be larger in size than ε₂ in both, and no such range is 0.05 eV wide. Within that stretch it comes nearest at 6.66 eV, where ε is −0.81 + 7.1i at 49° from a and 0.80 + 6.9i at 35° from c."]}, "run_times": {"this_property": ["r²SCAN single point with independent-particle optics (12 atoms, 240 k-points, 120-point k-mesh for the optics, 184 bands, k·p interpolation between the k-points): 73 s on 16 vCPUs (AMD EPYC)."]}}